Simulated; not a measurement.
{"material": "amorphous Si₀.₉Sc₀.₁O₁.₉₅ on monolayer WS₂", "family": "amorphous insulators on monolayer channels", "design": {"channel": "WS2", "host": "Si", "guest": "Sc", "share": 0.1, "nitrogen": 0}, "what": "one periodic stack of amorphous Si₀.₉Sc₀.₁O₁.₉₅ and monolayer WS₂, with two interfaces", "formula": "Sc4W12H8O88S24Si39", "method": "A stack is periodic, with one perfect trigonal prismatic sheet of 12 formula units between the two faces of a film of the insulator. The film was melted and quenched alone by the learned potential PET-MAD, with every mass set to 25 u, and four hydrogens on each face, which extra anions balance (two H₂O in an oxide). Restraints kept it within 21 Å, the anions apart, and each hydrogen on an anion near its face. That potential, with D3's dispersion, laid the sheet on the film and set the stack's height. Then r²SCAN+rVV10 relaxed its atoms for up to about eight steps at Γ, and r²SCAN at one other k-point lined up the sheet and the film's middle by the potentials at their atoms. The insulator's edges are medians over 6 cells of the glass alone, which PET-MAD quenched and r²SCAN relaxed. They are from PBE0 with 1/ε∞ of exact exchange, in one snapshot of PET-MAD's zero-point and 300 K vibrations. The sheet is cut from the 2H crystal, as r²SCAN+rVV10 relaxes that. Its edges are the free sheet's in HSE06, each moved as spin–orbit coupling moves r²SCAN's. The code is our DFT code, but for the crystal, the spin–orbit shifts and the glass's ε∞, which are VASP's. VASP is version 6.6.1, in our patched build r9 for the channel, and its unpatched build for the permittivity. Stacks and cells of the glass are tested by their structures, with limits of our own, and those that fail are left out of the means. A stack fails if its film flew apart in the melt, if its film is polarised, if it holds a molecule of N₂, or if it partly crystallised. A cell of the glass fails for either of the last two reasons, and also counts as partly crystallised if neighbouring cations' bond-order vectors q₆ overlap by over 0.5 on average. One with a bond between two anions is also run in r²SCAN on 2×2×2 k-points, and fails unless it has a gap of at least 0.5 eV there. Any that fail several tests are counted under only one. The method's own check against measurements was made without these tests. A film counts as polarised if its ions' formal charges, such as −2 for O, add up to a dipole of over 15 e Å, or if its potential varies by over 1 eV with depth. That potential is r²SCAN's at the atoms, less the bulk glass's, averaged over each of six layers 3 Å deep, and without the part that the two surfaces share in the median of this design's films. In 3 of the 6 cells of the glass that count, the conduction edge passes over a different number of empty levels in the snapshot than at rest, so its shift with the vibrations is partly a change of level.", "check_against_measurements": {"summary": "This method failed its check, against 20 barriers for holes by photoemission on MoS₂ and WS₂ of one or more layers. A change of insulator was 1.31 eV off (root mean square), where 0.5 was allowed and predicting no change gives 1.28. The values were 1.0 eV off, and the worst, one each of TiO₂ and ZnO, 2.5 eV. Three changes of channel on silica were 0.95 eV off, against 0.57. Six conduction edges by internal photoemission were from 0.4 eV too low to 1.4 eV too high. These figures are from before hydrogen was tethered to the anions in the melt. The channel's gap, which the barrier for electrons subtracts, is unchecked, as are the density, the permittivity and the bonds.", "properties": {}}, "caveats": ["A stack has a gap if r²SCAN gives it over 0.3 eV at its one k-point. The others are averaged in, and the mean is unsound if they are the majority.", "By our own rule, a cell is partly crystallised if its cations' strongest Bragg peak is over half a perfect crystal's. Glassy ones have 0.15 to 0.4 of it, and some lie between.", "The hybrid's gaps of these glasses can miss those of real films by about 2 eV either way. Silica's is 9.9 eV against a measured 8.9 (Afanas'ev and Stesmans, 2000).", "The quick quench leaves defects in some films, such as molecules of water, or silicon with under four anions."], "caution": "Some of these results are doubtful; see the notes after them.", "against_photoemission": "This very pair wasn't compared. In the check's SiO₂ on monolayer WS₂, the barrier for holes is 0.97 eV above one group's measured value. In the check's SiO₂ on multilayer WS₂, the insulator's conduction edge over the channel's valence edge is 0.59 eV above one group's measured value, and the barrier for holes is 0.85 eV above one group's measured value. This design may miss by another amount.", "this_stack": {"electron_barrier_ev": 2.554, "hole_barrier_ev": 4.486, "r2scan_gap_at_one_k_point_ev": 2.495}, "mean_of_all_stacks": {"electron_barrier_ev": 2.658, "hole_barrier_ev": 4.379, "percent_with_a_gap": 100.0}, "stacks_in_the_mean": "7 of 16", "partly_crystallised": false, "strongest_bragg_peak_of_the_cations": 0.195, "closest_pair_across_without_hydrogen": {"atoms": "S–O", "angstrom": 2.93}, "hydrogens_on_no_anion": 0, "oxygens_with_two_or_more_hydrogens": 0, "silicons_with_under_four_anions": 0, "quench_ps": 14.1, "structure_from_learned_potential": {"lattice_angstrom": [[10.97, 0.0, 0.0], [-5.485, 9.5, 0.0], [0.0, 0.0, 28.231]], "sites_fractional": [["W", 0.1729, 0.6644, 0.047], ["S", 0.8416, 0.3316, 0.9926], ["S", 0.8389, 0.33, 0.1022], ["W", 0.3389, 0.9971, 0.0467], ["S", 0.0057, 0.6631, 0.9916], ["S", 0.0061, 0.6645, 0.1024], ["W", 0.1725, 0.1634, 0.0467], ["S", 0.8391, 0.8299, 0.9912], ["S", 0.8392, 0.8314, 0.102], ["W", 0.3396, 0.4975, 0.0469], ["S", 0.0057, 0.1646, 0.9914], ["S", 0.0053, 0.1628, 0.102], ["W", 0.5054, 0.8301, 0.0466], ["S", 0.1724, 0.4972, 0.9919], ["S", 0.1734, 0.4981, 0.1025], ["W", 0.5061, 0.3305, 0.0467], ["S", 0.1724, 0.997, 0.9913], ["S", 0.1725, 0.9974, 0.1022], ["W", 0.6728, 0.6641, 0.0469], ["S", 0.3396, 0.3308, 0.9915], ["S", 0.3394, 0.3304, 0.1019], ["W", 0.8394, 0.9966, 0.0463], ["S", 0.5062, 0.6639, 0.9915], ["S", 0.5063, 0.6649, 0.1021], ["W", 0.6727, 0.1639, 0.0464], ["S", 0.3393, 0.8306, 0.9914], ["S", 0.3402, 0.8315, 0.1021], ["W", 0.8398, 0.4979, 0.0472], ["S", 0.5066, 0.1643, 0.9914], ["S", 0.5065, 0.1641, 0.1018], ["W", 0.0059, 0.8306, 0.0468], ["S", 0.6735, 0.4973, 0.9918], ["S", 0.6724, 0.4971, 0.1022], ["W", 0.0071, 0.3307, 0.0474], ["S", 0.6721, 0.9967, 0.9913], ["S", 0.6729, 0.9978, 0.1007], ["Si", 0.839, 0.3624, 0.6922], ["O", 0.0258, 0.3847, 0.7735], ["O", 0.8082, 0.3597, 0.5478], ["Si", 0.861, 0.8001, 0.5048], ["O", 0.2032, 0.7578, 0.5536], ["Si", 0.931, 0.1631, 0.6383], ["O", 0.8819, 0.342, 0.4584], ["O", 0.7147, 0.0927, 0.2856], ["O", 0.9752, 0.9842, 0.8704], ["O", 0.2752, 0.8343, 0.7635], ["Si", 0.361, 0.2148, 0.6968], ["O", 0.491, 0.7364, 0.371], ["O", 0.7759, 0.3725, 0.6413], ["Si", 0.862, 0.9849, 0.4233], ["Si", 0.8091, 0.2957, 0.8697], ["O", 0.2398, 0.5171, 0.8297], ["O", 0.1773, 0.2421, 0.3287], ["O", 0.0421, 0.9624, 0.3139], ["O", 0.4782, 0.527, 0.7938], ["Si", 0.2584, 0.9513, 0.6475], ["O", 0.8513, 0.737, 0.6812], ["Si", 0.5015, 0.6801, 0.5997], ["O", 0.5758, 0.1883, 0.5892], ["Si", 0.4347, 0.436, 0.549], ["O", 0.0755, 0.3708, 0.2822], ["Si", 0.099, 0.745, 0.5116], ["Si", 0.4364, 0.1983, 0.597], ["Si", 0.5951, 0.7338, 0.4098], ["Si", 0.1258, 0.7819, 0.7892], ["O", 0.7385, 0.3675, 0.9024], ["Si", 0.8658, 0.641, 0.7224], ["Si", 0.6221, 0.5263, 0.4585], ["O", 0.9863, 0.657, 0.6094], ["O", 0.5372, 0.0279, 0.7744], ["Si", 0.5538, 0.5048, 0.7465], ["O", 0.0158, 0.7037, 0.3435], ["Si", 0.8698, 0.5763, 0.3174], ["Si", 0.3244, 0.6774, 0.3648], ["O", 0.9389, 0.2927, 0.6828], ["O", 0.783, 0.7984, 0.5543], ["O", 0.0025, 0.0673, 0.3932], ["O", 0.1753, 0.8522, 0.2689], ["O", 0.3471, 0.0539, 0.6921], ["Si", 0.9334, 0.4149, 0.5092], ["O", 0.3911, 0.6332, 0.6429], ["Si", 0.0781, 0.4836, 0.8187], ["O", 0.7137, 0.2605, 0.7281], ["O", 0.6477, 0.4009, 0.4409], ["O", 0.1427, 0.5348, 0.6048], ["Si", 0.2168, 0.3995, 0.3145], ["Si", 0.3859, 0.094, 0.3705], ["O", 0.6388, 0.8255, 0.6172], ["Si", 0.0352, 0.8155, 0.3003], ["Sc", 0.9219, 0.7886, 0.6152], ["Si", 0.3292, 0.8845, 0.2884], ["Si", 0.4368, 0.8647, 0.7629], ["O", 0.5737, 0.5777, 0.412], ["O", 0.2458, 0.7972, 0.6448], ["O", 0.3522, 0.4677, 0.2801], ["O", 0.4521, 0.7201, 0.5501], ["O", 0.4364, 0.8932, 0.4874], ["O", 0.68, 0.9717, 0.2017], ["O", 0.9036, 0.0187, 0.6008], ["O", 0.0809, 0.2741, 0.6133], ["O", 0.4736, 0.3382, 0.7323], ["Sc", 0.9936, 0.2083, 0.7452], ["O", 0.39, 0.0223, 0.3216], ["Si", 0.3691, 0.5882, 0.7928], ["O", 0.3004, 0.7458, 0.318], ["O", 0.7937, 0.0845, 0.4316], ["Si", 0.8479, 0.2444, 0.413], ["O", 0.1308, 0.8999, 0.8247], ["Si", 0.5336, 0.8368, 0.5088], ["O", 0.9593, 0.284, 0.3714], ["O", 0.5974, 0.8064, 0.2755], ["Si", 0.6148, 0.9541, 0.2549], ["Si", 0.1394, 0.4033, 0.577], ["Si", 0.1434, 0.6817, 0.6049], ["O", 0.5373, 0.556, 0.5871], ["O", 0.0988, 0.9266, 0.6495], ["O", 0.4999, 0.4841, 0.4967], ["O", 0.1848, 0.8431, 0.4674], ["O", 0.5463, 0.6078, 0.706], ["O", 0.878, 0.4508, 0.2921], ["O", 0.721, 0.2523, 0.8209], ["O", 0.0069, 0.7691, 0.7497], ["O", 0.7391, 0.5033, 0.3548], ["O", 0.0002, 0.8098, 0.5288], ["O", 0.4253, 0.2774, 0.6442], ["O", 0.9773, 0.4054, 0.864], ["Si", 0.753, 0.923, 0.5771], ["Si", 0.113, 0.089, 0.3528], ["O", 0.7947, 0.1599, 0.6095], ["O", 0.3091, 0.5635, 0.7375], ["O", 0.7938, 0.1556, 0.8957], ["O", 0.7534, 0.8465, 0.3937], ["O", 0.4196, 0.2835, 0.5538], ["Si", 0.6544, 0.3609, 0.386], ["O", 0.0456, 0.3745, 0.5296], ["O", 0.7271, 0.2618, 0.3821], ["Sc", 0.0302, 0.9736, 0.7103], ["O", 0.2278, 0.1748, 0.8346], ["O", 0.879, 0.6975, 0.2787], ["O", 0.4774, 0.821, 0.7121], ["O", 0.3164, 0.0346, 0.5978], ["O", 0.8961, 0.9356, 0.4735], ["O", 0.2827, 0.7284, 0.4128], ["Si", 0.4309, 0.6589, 0.6986], ["O", 0.9115, 0.5253, 0.7103], ["O", 0.7715, 0.6538, 0.4775], ["O", 0.2415, 0.5081, 0.3577], ["O", 0.4501, 0.9192, 0.2498], ["Si", 0.0863, 0.0223, 0.8267], ["O", 0.9996, 0.5812, 0.4986], ["O", 0.2866, 0.4294, 0.5559], ["O", 0.4969, 0.2601, 0.3672], ["O", 0.0189, 0.0351, 0.777], ["Sc", 0.8598, 0.2719, 0.3119], ["O", 0.6773, 0.9596, 0.5342], ["O", 0.4496, 0.7586, 0.8012], ["O", 0.2032, 0.1757, 0.7092], ["O", 0.0757, 0.6313, 0.813], ["O", 0.9342, 0.0719, 0.6849], ["O", 0.8066, 0.1043, 0.7708], ["Si", 0.7424, 0.2709, 0.5962], ["O", 0.7219, 0.5648, 0.7541], ["O", 0.4121, 0.0124, 0.4135], ["O", 0.2342, 0.076, 0.3799], ["Si", 0.3304, 0.8697, 0.4442], ["Si", 0.6975, 0.1597, 0.7731], ["O", 0.5752, 0.7724, 0.464], ["H", 0.7185, 0.063, 0.1875], ["H", 0.0858, 0.4545, 0.267], ["H", 0.4208, 0.567, 0.2811], ["H", 0.6826, 0.805, 0.2822], ["H", 0.2556, 0.2073, 0.8664], ["H", 0.8989, 0.0013, 0.8637], ["H", 0.8734, 0.1707, 0.9145], ["H", 0.7017, 0.4169, 0.8848]]}, "structure_after_r2scan": {"lattice_angstrom": [[10.97, 0.0, 0.0], [-5.485, 9.5, 0.0], [0.0, 0.0, 28.231]], "sites_fractional": [["W", 0.1659, 0.6703, 0.0414], ["S", 0.835, 0.3381, 0.9867], ["S", 0.8326, 0.3368, 0.0971], ["W", 0.3332, 0.0038, 0.0411], ["S", 0.9992, 0.67, 0.9856], ["S", 0.9996, 0.6708, 0.097], ["W", 0.1663, 0.1702, 0.0411], ["S", 0.8323, 0.8365, 0.9857], ["S", 0.8332, 0.8373, 0.0971], ["W", 0.333, 0.5037, 0.0415], ["S", 0.9991, 0.1705, 0.9856], ["S", 0.9998, 0.1696, 0.097], ["W", 0.4985, 0.836, 0.0414], ["S", 0.1662, 0.5034, 0.986], ["S", 0.1667, 0.5042, 0.0972], ["W", 0.4996, 0.3369, 0.0412], ["S", 0.1663, 0.0036, 0.9855], ["S", 0.1664, 0.0036, 0.0966], ["W", 0.6661, 0.6706, 0.0417], ["S", 0.333, 0.3372, 0.9857], ["S", 0.3328, 0.3365, 0.0968], ["W", 0.833, 0.0033, 0.0413], ["S", 0.4994, 0.67, 0.9858], ["S", 0.4992, 0.6703, 0.0973], ["W", 0.6662, 0.1709, 0.041], ["S", 0.3324, 0.8363, 0.9856], ["S", 0.3325, 0.8372, 0.0969], ["W", 0.8331, 0.5041, 0.0415], ["S", 0.4998, 0.1706, 0.9853], ["S", 0.4996, 0.1702, 0.0967], ["W", 0.9992, 0.8368, 0.0412], ["S", 0.6664, 0.5047, 0.9861], ["S", 0.6659, 0.5034, 0.0971], ["W", 0.0002, 0.337, 0.0418], ["S", 0.665, 0.0022, 0.986], ["S", 0.666, 0.0045, 0.0959], ["Si", 0.8364, 0.3607, 0.6906], ["O", 0.0224, 0.3866, 0.7742], ["O", 0.811, 0.3491, 0.5448], ["Si", 0.8695, 0.8034, 0.5075], ["O", 0.2128, 0.761, 0.555], ["Si", 0.939, 0.1657, 0.6401], ["O", 0.9072, 0.3521, 0.4564], ["O", 0.7182, 0.09, 0.2835], ["O", 0.9059, 0.9005, 0.8585], ["O", 0.2696, 0.8317, 0.7633], ["Si", 0.3765, 0.2194, 0.6991], ["O", 0.4969, 0.7315, 0.3731], ["O", 0.7848, 0.3741, 0.6379], ["Si", 0.8697, 0.9868, 0.4257], ["Si", 0.7966, 0.3037, 0.8662], ["O", 0.2346, 0.5188, 0.8309], ["O", 0.1899, 0.2434, 0.333], ["O", 0.0469, 0.9621, 0.317], ["O", 0.4757, 0.5298, 0.7964], ["Si", 0.2643, 0.9525, 0.6506], ["O", 0.8427, 0.7243, 0.68], ["Si", 0.5106, 0.6847, 0.6024], ["O", 0.5807, 0.1806, 0.5889], ["Si", 0.4452, 0.4398, 0.5524], ["O", 0.082, 0.3618, 0.2829], ["Si", 0.1067, 0.7471, 0.5136], ["Si", 0.4469, 0.199, 0.5995], ["Si", 0.6028, 0.7342, 0.4122], ["Si", 0.1211, 0.7809, 0.7895], ["O", 0.7293, 0.3817, 0.8968], ["Si", 0.8623, 0.6393, 0.7232], ["Si", 0.6327, 0.5286, 0.4615], ["O", 0.9958, 0.6603, 0.6107], ["O", 0.5279, 0.0302, 0.7756], ["Si", 0.5559, 0.5095, 0.7501], ["O", 0.0206, 0.7029, 0.3466], ["Si", 0.8754, 0.576, 0.32], ["Si", 0.3306, 0.6759, 0.3681], ["O", 0.9383, 0.2917, 0.6835], ["O", 0.7905, 0.8014, 0.5566], ["O", 0.0125, 0.0685, 0.3967], ["O", 0.1812, 0.8521, 0.2726], ["O", 0.3554, 0.0552, 0.6949], ["Si", 0.9441, 0.416, 0.5089], ["O", 0.3978, 0.6372, 0.6448], ["Si", 0.0726, 0.4839, 0.8198], ["O", 0.7039, 0.2524, 0.7232], ["O", 0.6591, 0.4034, 0.4441], ["O", 0.1518, 0.5382, 0.6065], ["Si", 0.2222, 0.3975, 0.3171], ["Si", 0.3941, 0.0925, 0.3724], ["O", 0.6473, 0.8309, 0.6196], ["Si", 0.0407, 0.8152, 0.3034], ["Sc", 0.9267, 0.7884, 0.6174], ["Si", 0.3364, 0.8858, 0.2912], ["Si", 0.4325, 0.8659, 0.7643], ["O", 0.5833, 0.579, 0.4151], ["O", 0.2552, 0.8003, 0.6463], ["O", 0.355, 0.4682, 0.2815], ["O", 0.4615, 0.7225, 0.5523], ["O", 0.4449, 0.8961, 0.49], ["O", 0.6758, 0.9518, 0.2015], ["O", 0.9136, 0.02, 0.6034], ["O", 0.0883, 0.2777, 0.6152], ["O", 0.4813, 0.3427, 0.7362], ["Sc", 0.983, 0.2067, 0.7482], ["O", 0.4017, 0.029, 0.322], ["Si", 0.3656, 0.5902, 0.7947], ["O", 0.3079, 0.7517, 0.3232], ["O", 0.8033, 0.0883, 0.4334], ["Si", 0.8585, 0.2461, 0.4126], ["O", 0.1279, 0.901, 0.8243], ["Si", 0.5424, 0.8394, 0.5111], ["O", 0.9619, 0.2767, 0.3689], ["O", 0.604, 0.8044, 0.2785], ["Si", 0.6171, 0.9468, 0.2546], ["Si", 0.1488, 0.4071, 0.5789], ["Si", 0.1526, 0.6852, 0.6065], ["O", 0.5464, 0.5598, 0.5907], ["O", 0.1033, 0.9227, 0.6538], ["O", 0.5123, 0.4876, 0.5003], ["O", 0.1921, 0.8434, 0.4688], ["O", 0.5472, 0.61, 0.709], ["O", 0.882, 0.45, 0.2946], ["O", 0.7176, 0.268, 0.8155], ["O", 0.0046, 0.7696, 0.7493], ["O", 0.7443, 0.5027, 0.3573], ["O", 0.0099, 0.8145, 0.5307], ["O", 0.4492, 0.2819, 0.6475], ["O", 0.9676, 0.404, 0.8638], ["Si", 0.7621, 0.9278, 0.5796], ["Si", 0.1213, 0.0883, 0.3559], ["O", 0.8017, 0.157, 0.6096], ["O", 0.3087, 0.5662, 0.739], ["O", 0.7669, 0.1567, 0.8905], ["O", 0.7608, 0.8485, 0.3961], ["O", 0.4293, 0.2871, 0.5575], ["Si", 0.662, 0.3611, 0.3891], ["O", 0.0567, 0.3788, 0.5311], ["O", 0.7339, 0.2622, 0.3846], ["Sc", 0.0491, 0.9891, 0.7132], ["O", 0.1597, 0.1427, 0.8579], ["O", 0.8853, 0.6977, 0.2815], ["O", 0.4783, 0.8237, 0.7142], ["O", 0.3194, 0.0387, 0.6013], ["O", 0.9026, 0.9382, 0.4762], ["O", 0.2912, 0.7228, 0.4175], ["Si", 0.4328, 0.6617, 0.7008], ["O", 0.9037, 0.5199, 0.7114], ["O", 0.7819, 0.6571, 0.4801], ["O", 0.2438, 0.5069, 0.3595], ["O", 0.4521, 0.9122, 0.2515], ["Si", 0.0531, 0.9979, 0.8303], ["O", 0.0049, 0.5829, 0.5015], ["O", 0.2964, 0.4323, 0.5585], ["O", 0.5028, 0.2597, 0.3716], ["O", 0.0252, 0.0483, 0.7792], ["Sc", 0.865, 0.2692, 0.3094], ["O", 0.6866, 0.9627, 0.5361], ["O", 0.4451, 0.761, 0.8031], ["O", 0.2182, 0.1828, 0.7093], ["O", 0.0698, 0.6312, 0.8138], ["O", 0.9447, 0.0772, 0.687], ["O", 0.7943, 0.1025, 0.771], ["Si", 0.7482, 0.2663, 0.5944], ["O", 0.7241, 0.571, 0.7578], ["O", 0.4198, 0.0061, 0.4138], ["O", 0.2406, 0.0699, 0.3821], ["Si", 0.3381, 0.8678, 0.4465], ["Si", 0.6878, 0.1618, 0.7714], ["O", 0.5826, 0.7743, 0.4661], ["H", 0.681, 0.02, 0.179], ["H", 0.1049, 0.4283, 0.2574], ["H", 0.4286, 0.5655, 0.2835], ["H", 0.6898, 0.8016, 0.2821], ["H", 0.1892, 0.1383, 0.8897], ["H", 0.8337, 0.9255, 0.8553], ["H", 0.8426, 0.1632, 0.9096], ["H", 0.691, 0.4288, 0.8786]]}, "definitions": "The barrier for holes is the channel's valence edge less the insulator's, and that for electrons is the insulator's conduction edge less the channel's. By our own rule, the glass's valence edge passes over one filled level for every 20 anions, which in oxides usually puts it 0.2 to 0.7 eV under the highest, and with nitrogen can put it further. Its conduction edge passes over up to as many empty levels that are spread over fewer than ten atoms.", "notes_on_the_results": {"caveats": ["The barriers rest on the dipoles of the film's faces, which the potential and the assumed amount of hydrogen set, and the standard errors leave that out. The potential feels no long-range field, and nothing keeps a film unpolarised. So a stack's barriers are for the film's middle, between faces whose own can differ by up to 1 eV in the stacks that count. An insulator that is grown on a sheet may meet it quite differently, and its screening of the sheet's gap isn't included."]}, "run_times": ["r²SCAN and HSE06 on the channel in our DFT code, 2 runs (3 to 12 atoms): 22 to 28 s each on 16 vCPUs (AMD EPYC, Intel Xeon).", "melt, quench and vibrations of the glass with PET-MAD, 6 runs (115 atoms): 929 to 3,135 s each on 4 vCPUs (AMD EPYC, Intel Xeon).", "r²SCAN relaxation of the glass in our DFT code, 6 runs (115 atoms): 183 to 496 s each on 16 vCPUs (AMD EPYC, Intel Xeon).", "levels of the glass in our DFT code, once with HSE06 and twice with dielectric-dependent PBE0, 6 runs (115 atoms): 244 to 432 s each on 16 vCPUs (AMD EPYC, Intel Xeon).", "melt and quench of the film with PET-MAD, 16 runs (139 atoms): 1,006 to 2,471 s each on 4 vCPUs (AMD EPYC, Intel Xeon).", "relaxation of the sheet on the film with PET-MAD and D3, 16 runs (175 atoms): 314 to 818 s each on 4 vCPUs (AMD EPYC, Intel Xeon).", "r²SCAN+rVV10 relaxation of the stack in our DFT code, 16 runs (175 atoms): 59 to 220 s each on 16 vCPUs (AMD EPYC, Intel Xeon)."]}